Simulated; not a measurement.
{"formula": "K2TlLaF8", "space_group": "P2/m", "property": "relaxed structure and formation energy", "method": {"name": "r²SCAN", "program": "our DFT code", "known_error": "On oxides and halides in our tests, it missed measured formation enthalpies by 0.07 eV per atom and volumes by 1% on average. Its competing phases and elements may have used any of our builds. Put on one zero, their energies agreed within 0.13 meV per atom in nine of ten, but about one magnetic run in fifty ended in another state."}, "notes": ["A learned potential took the relaxation's first steps, and DFT finished it. No distortion of lower symmetry was looked for, except any that an order of spins or orbitals brings, so the crystal may be unstable against one.", "The values with spin–orbit coupling rest on a further run, with no atom moved. All the others leave it out. In our tests on six compounds, our DFT code and VASP differed by 0.01 eV per atom on average in the coupling's effect on the formation energy.", "The hull is built from a list of measured and predicted phases of these elements, in the same method. Most of those were relaxed by a learned potential and then loosely by DFT, which in a few left the potential's cell as it was.", "Without spin–orbit coupling, which lowers free atoms of Tl, Pb, Bi and Po, the cohesive energy is too high.", "A label such as F1 counts that element's sites, in the structure's order.", "Our list of phases has no other structure of this formula, so none was compared.", "The gap of a halide in r²SCAN is typically 25 to 35% too narrow, by our tests."], "values": {"formation_energy_eV_per_atom": -3.186, "energy_above_hull_meV_per_atom": 47, "cohesive_energy_eV_per_atom": 4.41, "band_gap_eV": 3.6, "gap_is_direct": false, "least_direct_gap_eV": 3.77, "density_g_per_cm3": 4.92, "volume_Å3_per_atom": 16.12, "magnetic_order": "none", "formation_energy_with_spin_orbit_eV_per_atom": -3.174, "band_gap_with_spin_orbit_eV": 3.62, "least_direct_gap_with_spin_orbit_eV": 3.76, "dimensions_of_bonding": 3, "is_polar": false, "nearest_neighbours_Å": {"Tl–F": 2.27, "La–F": 2.4, "K–F": 2.63}, "neighbours": {"K": "8 F at 2.63 to 2.69 Å [distorted KF₈ cube]", "Tl": "8 F (2 at 2.27, 4 at 2.28 and 2 at 2.41 Å) [TlF₈ cube]", "La": "8 F (2 at 2.40, 2 at 2.42 and 4 at 2.45 Å) [LaF₈ cube]", "F1": "2 Tl at 2.27 and 2.41 Å and 2 K at 2.63 Å", "F2": "2 La at 2.40 and 2.42 Å (110° apart) and 2 K at 2.69 Å", "F3": "1 Tl at 2.28 Å, 1 La at 2.45 Å and 2 K at 2.67 and 2.68 Å"}, "shortest_distances_of_other_pairs_Å": {"K–K": 3.77, "Tl–La": 3.95, "Tl–Tl": 3.96, "La–La": 3.96}, "lowest_mixture_of_other_formulas": [{"formula": "K2TlF5", "space_group": "Pnma", "share_of_atoms": 0.667, "formation_energy_eV_per_atom": -2.596, "structure_is_from": "Alexandria"}, {"formula": "LaF3", "space_group": "P-3c1", "share_of_atoms": 0.333, "formation_energy_eV_per_atom": -4.508, "structure_is_from": "the Materials Project"}], "energy_above_that_mixture_meV_per_atom": 47}, "structure": {"cell": {"a": 3.96, "b": 7.904, "c": 6.179, "beta": 90.94}, "sites": [["K", "2i", 0, 0.2382, 0], ["Tl", "1g", 0.5, 0, 0.5], ["La", "1h", 0.5, 0.5, 0.5], ["F", "2m", 0.0157, 0, 0.2977], ["F", "2n", 0.0019, 0.5, 0.7225], ["F", "4o", 0.4906, 0.237, 0.7098]], "relaxed_in": "r²SCAN", "before_relaxation": {"source": "a calculated one from the Alexandria database", "space_group": "P2/m", "cell": {"a": 4.01, "b": 8.008, "c": 6.282, "beta": 91.53}, "sites": [["K", "2i", 0, 0.24, 0], ["Tl", "1g", 0.5, 0, 0.5], ["La", "1h", 0.5, 0.5, 0.5], ["F", "2m", 0.027, 0, 0.2956], ["F", "2n", 0.0021, 0.5, 0.7181], ["F", "4o", 0.4848, 0.2401, 0.7087]]}}, "notes_on_the_results": {"notes": ["Through its 8 F, Tl shares edges with 2 Tl and 2 La. Through its 8 F, La shares edges with 2 Tl and 2 La. That count leaves out K.", "The formation energy is relative to bcc K, hcp Tl, double hcp La and F₂ molecules.", "No moments survive from a start with parallel spins.", "The band gap is indirect, from the zone-boundary point k = (0.5, 0, 0) to Γ. The least direct gap lies at Γ. Here k is in the reciprocal axes of the conventional cell."]}, "run_times": {"relaxation_and_ground_state": ["The learned potential PET-MAD, first guess at the structure, which DFT may not use (12 atoms): 12 s on 4 vCPUs (Intel Xeon).", "Our DFT code, r²SCAN single point, 2 runs (12 atoms): 11 s (36 k-points) and 22 s (48 k-points, spin-polarised) on 4 vCPUs (Intel Xeon).", "Our DFT code, r²SCAN relaxation (12 atoms, 48 k-points, 8 steps): 29 s on 4 vCPUs (Intel Xeon).", "Our DFT code, r²SCAN relaxation (12 atoms, 192 k-points, 2 steps): 11 s on 16 vCPUs (Intel Xeon).", "Our DFT code, r²SCAN single point with band energies (12 atoms, 48 k-points, bands at 123 k-points): 3 s on 16 vCPUs (AMD EPYC).", "Our DFT code, r²SCAN single point with band energies, 2 runs (12 atoms, 48 k-points): 14 s (bands at 15 k-points) and 17 s (bands at 25 k-points) on 4 vCPUs (Intel Xeon).", "Our DFT code, r²SCAN+SOC single point with band energies (12 atoms, 36 k-points, bands at 12 k-points): 9 s on 16 vCPUs (Intel Xeon).", "Together these used 13 vCPU-minutes."]}}